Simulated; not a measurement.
{"step": "C2H2* → CHC* + H*", "face": "D0₂₃-ZrAl₃(110)", "about": "Part of a network of reactions for the thermal atomic layer deposition of ZrAl3 on itself. The slab was cut from the crystal at rev-vdW-DF2's lattice (a = 4.007, c = 17.296 Å), and is 8.6 Å thick, with its lowest 57% of atoms held and Al outermost. In rev-vdW-DF2 it had the lowest surface energy of 26 endings of 5 low-index faces that aren't polar, each in its smallest cell, at chemical potentials midway between those of the film's equilibria with its two neighbouring solids. In rev-vdW-DF2's tests of this slab with Cl, CO and an adatom, a finer k-mesh than the energies' moved an energy of adsorption by up to 0.03 eV (1.9%), a wider cell (where the site was the same) by 0.01 eV (0.7%), and more held layers by 0.05 eV (3.6%), where the percentages are of those energies' mean size. The film is taken to be this form of the crystal, though it may grow in another, or be amorphous.", "method": "Plane-wave PAW DFT in our DFT code. rev-vdW-DF2 made the structures and vibrations, from starts that learned potentials proposed, and r²SCAN+rVV10, optB88-vdW and RPBE are single points on those structures. optB88-vdW is close kin to rev-vdW-DF2, so their agreement shows little, and RPBE has no dispersion, so it binds large fragments too weakly. A star marks what is adsorbed. Each fragment is alone in its cell on a clean face, where a film that grows is crowded and rough. Energies are electronic, with no zero-point energy unless they say so. The slab is Al66Zr18, with its lowest 48 atoms held, in a cell of 1.47 nm² by 22.5 Å, with a dipole correction. Its k-mesh is 2×2 shifted for structures and 3×3 shifted for energies, which are extrapolated from a Gaussian smearing of 0.2 eV. Each energy had a search for lower electronic states. rev-vdW-DF2's also tested for a magnet, and the other methods have spin only where it found one. Wavenumbers are with the slab held still, so by the reduced mass the stretch of a bond to one of its atoms is too low, by up to about half where that atom is much the lighter. Reactants and products are each at their lowest found, and apart, from runs that aren't among those timed here. Free molecules and solids were relaxed in rev-vdW-DF2 too, in cells and meshes of their own, and each method has one cutoff for them and the slab. Atoms count as bonded within 1.22 times the sum of their covalent radii plus 0.1 Å, and hollows of different stacking aren't told apart.", "search": "The learned potential PET-MAD began 18 scans and 40 guesses with the bonds half made, and refined the lowest, which it also tried at 24 other places. Another learned potential climbed from 32 copies of the lowest tops. DFT tried 3 of the lowest paths, and a lower one may exist. Moves between sites and conformers are taken to be faster than the step. One calculator jumped between all these structures, which is the likely cause of any warning on its trajectory's energy.", "known_errors": ["Against 15 barriers of small molecules on Ru, Rh, Ir and NiAl, derived from measurements (three are those of functionals that match molecular beams, one of them RPBE), the mean absolute error was 0.41 eV (46% of the mean size) in rev-vdW-DF2, 0.50 (55%) in r²SCAN+rVV10, 0.35 (39%) in optB88-vdW and 0.16 (18%) in RPBE. On average rev-vdW-DF2 put the 7 from the gas 0.56 eV (77%) too low, the 5 splittings on the surface 0.29 eV (31%) too low and the 3 recombinations 0.28 eV (22%) too high. In rev-vdW-DF2, 29 differences between them of over 0.2 eV (0.87 on average) were 58% off, and 86% had the right sign. So rev-vdW-DF2 missed our pass mark (0.2 eV and 25%, with differences under 50% off and 85% right in sign). RPBE met it. Trends between faces are barely tested. No measured case had a halogen, a precursor or a large ligand, or was on Mo or a silicide.", "A random 162 steps were searched again on PET-MAD alone, about three times as hard and from another seed. In rev-vdW-DF2 its top was over 0.1 eV lower (about 14% of a typical barrier) in 24, and that much higher in 11. Only 10 of the lower ones were converged saddles that lead to the products, and those were at most 0.5 eV lower.", "As a test of the program alone, VASP made r²SCAN+rVV10 single points on the same structures for 1099 steps of smaller fragments without spin. Its barriers differed from our DFT code's by a mean 0.004 eV (0.6% of their mean size), and by at most 0.03."], "outcome": "The top is a saddle that was converged on DFT's forces, with a negative curvature along its mode. DFT relaxations from its two sides gave the structures before and after it. Those could stop at 0.05 eV/Å, so either may be a shelf and no true minimum.", "top_above_the_reactants_eV": {"rev-vdW-DF2": 1.63, "r²SCAN+rVV10": 1.89, "optB88-vdW": 1.61, "RPBE": 1.67, "range": "0.28 eV, 16% of their mean size (0.28 eV without RPBE)"}, "top_above_the_free_molecule_eV": {"rev-vdW-DF2": -0.9, "r²SCAN+rVV10": -0.89, "optB88-vdW": -0.87, "RPBE": -0.19, "range": "0.71 eV, 100% of their mean size (0.03 eV without RPBE)", "signs": "agree"}, "reaction_energy_eV": {"rev-vdW-DF2": 0.8, "r²SCAN+rVV10": 0.99, "optB88-vdW": 0.78, "RPBE": 0.84, "range": "0.21 eV, 25% of their mean size (0.21 eV without RPBE)", "signs": "agree"}, "rates": {"about": "By transition-state theory, at kT/h over the highest in free energy of the top and the two sides, with no tunnelling, diffusion or count of equivalent paths. Where two fragments meet, a constant is per site, and is to be multiplied by both coverages. The adsorbate's atoms vibrate harmonically on a rigid slab, with imaginary modes and those under 50 cm⁻¹ raised to that, which understates the entropy of what is loosely bound.", "°C": [200, 300, 400], "forward": {"rev-vdW-DF2_zero_point_change_to_the_top_eV": -0.2, "rev-vdW-DF2_prefactor_over_the_top_at_300_°C_per_s": "2.1e+13", "log10_rate_constant_per_s": {"rev-vdW-DF2": [-2.1, 0.7, 2.7], "r²SCAN+rVV10": [-4.8, -1.6, 0.7], "optB88-vdW": [-1.8, 0.9, 2.9], "RPBE": [-2.5, 0.4, 2.4], "range": [3.0, 2.5, 2.2], "range_without_RPBE": [3.0, 2.5, 2.2]}}, "backward": {"rev-vdW-DF2_zero_point_change_to_the_top_eV": -0.04, "rev-vdW-DF2_prefactor_over_the_top_at_300_°C_per_s": "1.7e+13", "log10_rate_constant_per_s": {"rev-vdW-DF2": [4.8, 6.3, 7.4], "r²SCAN+rVV10": [4.0, 5.6, 6.8], "optB88-vdW": [4.7, 6.3, 7.4], "RPBE": [4.8, 6.3, 7.4], "range": [0.8, 0.7, 0.6], "range_without_RPBE": [0.8, 0.7, 0.6]}}, "from_the_gas": {"about": "Of an ideal gas that is trapped at every collision, and then either leaves or takes this step, on 15 sites a nm².", "collisions_per_site_and_s_at_10_Pa": [16000.0, 14000.0, 13000.0], "log10_chance_per_collision": {"rev-vdW-DF2": [0.0, 0.0, 0.0], "r²SCAN+rVV10": [0.0, 0.0, 0.0], "optB88-vdW": [0.0, 0.0, 0.0], "RPBE": [-0.5, -0.9, -1.2], "range": [0.5, 0.9, 1.2], "range_without_RPBE": [0.0, 0.0, 0.0]}}}, "in_rev-vdW-DF2": {"apart": {"C2H2*": "C to 2 Al and 1 Zr (×2)", "CHC*": "C to 3 Al and 1 Zr; C to 2 Al", "H*": "H to 2 Al"}, "along_the_path": {"before": {"eV_against_the_top_on_the_structures_mesh": -1.15, "parting_C1–H2_Å": 1.11, "bonded": "C to 2 Al and 1 Zr (×2)"}, "top": {"eV_against_the_top_on_the_structures_mesh": 0.0, "parting_C1–H2_Å": 1.92, "bonded": "C to 2 Al and 1 Zr (×2); H to 1 Al"}, "after": {"eV_against_the_top_on_the_structures_mesh": -0.56, "parting_C1–H2_Å": 3.79, "bonded": "C to 2 Al and 1 Zr; H to 1 Al; C to 1 Al and 1 Zr"}}, "at_the_top": {"bonds_to_the_slab_Å": {"C1–Al(s)": [1.97, 2.49], "C1–Zr(s)": [2.32], "H2–Al(s)": [1.67], "C3–Al(s)": [2.04, 2.41], "C3–Zr(s)": [2.52]}, "own_bonds_Å": {"C1–C3": 1.41, "C3–H4": 1.11}, "bader_charge_e": -2.62, "bader_charges_e": {"C1": -1.07, "H2": -0.54, "C3": -1.05, "H4": 0.04}, "work_function_eV": {"clean": 4.21, "with_it": 4.33}, "d_band_centre_of_the_bonded_atoms_when_clean_eV": 1.24, "largest_move_of_a_slab_atom_Å": 0.21, "wavenumbers_cm-1": "767i 210 277 379 416 484 553 613 989 1158 1535 2875", "structure_Å": "C1 0.00 0.00 0.71; H2 0.39 1.65 1.61; C3 1.14 -0.82 0.81; H4 1.85 -0.63 1.65; Zr(s) 0.65 0.01 -1.51; Al(s) 0.13 2.43 0.16; Al(s) -1.84 0.41 0.13; Al(s) 3.21 -0.42 -0.35; Al(s) 1.09 -2.62 -0.14"}}, "notes": ["No barrier was sought between the gas and its adsorbed state."], "run_times": ["a search for a fragment's poses with the learned potential PET-MAD (88 atoms): 219 s on 16 vCPUs (Intel Xeon).", "a search for a step's saddles with the learned potential PET-MAD (88 atoms): 416 s on 16 vCPUs (AMD EPYC).", "rev-vdW-DF2 search for a saddle and its ends in our DFT code, with the learned potential PET-MAD choosing the steps, 2 runs (88 atoms): 289 to 751 s each on 16 vCPUs (AMD EPYC, Intel Xeon).", "rev-vdW-DF2 relaxation of a slab in our DFT code (84 atoms): 34 s on 16 vCPUs (Intel Xeon).", "rev-vdW-DF2 single point on a slab in our DFT code, with a search for lower electronic states, 3 runs (84 to 88 atoms): 20 to 526 s each on 16 vCPUs (AMD EPYC, Intel Xeon).", "r²SCAN+rVV10 single point on a slab in our DFT code, with a search for lower electronic states, 2 runs (84 to 88 atoms): 74 to 114 s each on 16 vCPUs (AMD EPYC).", "optB88-vdW single point on a slab in our DFT code, with a search for lower electronic states, 2 runs (84 to 88 atoms): 95 to 110 s each on 16 vCPUs (Intel Xeon).", "RPBE single point on a slab in our DFT code, with a search for lower electronic states, 2 runs (84 to 88 atoms): 25 to 40 s each on 16 vCPUs (AMD EPYC).", "searches for saddles and their ends with a learned potential, and not DFT (88 atoms): 8 s on one shared H100.", "rev-vdW-DF2 force constants of an adsorbate by finite differences in our DFT code (88 atoms): 300 s on 16 vCPUs (AMD EPYC)."]}